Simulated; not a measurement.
{"series": "Cr adatoms on faces of Fe", "what_changes": "the face", "about": "These values are gathered from the members' own records, and the series may have further members that aren't given here. A pair of members is compared in the methods that have both. The methods disagree on it if two put it in opposite orders, each by more than any stated margin, and it's otherwise too close to tell if one is within that margin. Signs are counted likewise. A percentage is null where the mean size is within the margin. Agreement between methods doesn't show that they're right.", "quantities": [{"quantity": "barrier for hopping, in the easiest direction, in eV", "methods_and_checks": ["Plane-wave PAW in the DFT code. Sites and paths were searched on a learned potential that was corrected to each member's first method, and were converged in every semilocal one, while any hybrid's values are single points. A barrier for hopping is the highest saddle on the lowest route that was found from the adatom's lowest site to a copy of it, less that site's energy. On flat faces, mostly of metals, r²SCAN+rVV10's barriers have a median error of 26% against 87 measurements, which misses our mark of 20%."], "members": [{"member": "Fe(100)", "note": "Its own record lists a doubt.", "RPBE": 0.325, "r²SCAN+rVV10": 0.508}, {"member": "Fe(110)", "note": "Its own record lists a doubt.", "RPBE": 0.182, "r²SCAN+rVV10": 0.181}], "agreement": {"margin": 0.02, "r²SCAN+rVV10 against RPBE": {"on_each_member's_sign": {"agree": 2, "disagree": 0}, "on_each_pair's_order": {"agree": 1, "disagree": 0}, "mean_difference": 0.091, "mean_absolute_difference_as_percent_of_the_mean_size": 36.3, "mean_absolute_difference_in_changes_between_members_as_percent_of_their_mean_size": 128.7}}}, {"quantity": "adsorption energy, in eV", "methods_and_checks": ["Plane-wave PAW in the DFT code. Sites and paths were searched on a learned potential that was corrected to each member's first method, and were converged in every semilocal one, while any hybrid's values are single points. An adsorption energy is from the clean slab and the free atom, and is negative where the atom binds. Against 26 measured adsorption energies of metal atoms, nearly all on metals, r²SCAN+rVV10's median error is 26% (0.53 eV; always guessing the measured median gives 15%), and it binds too strongly in 21. That misses our mark of 10%."], "members": [{"member": "Fe(100)", "note": "Its own record lists a doubt.", "RPBE": -2.709, "r²SCAN+rVV10": -2.792}, {"member": "Fe(110)", "note": "Its own record lists a doubt.", "RPBE": -3.169, "r²SCAN+rVV10": -3.456}], "agreement": {"margin": 0.02, "r²SCAN+rVV10 against RPBE": {"on_each_member's_sign": {"agree": 2, "disagree": 0}, "on_each_pair's_order": {"agree": 1, "disagree": 0}, "mean_difference": -0.185, "mean_absolute_difference_as_percent_of_the_mean_size": 6.3, "mean_absolute_difference_in_changes_between_members_as_percent_of_their_mean_size": 44.3}}}]}